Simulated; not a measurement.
{"material": "amorphous Zr₅₉B₂₅Ti₁₆", "nominal_atomic_percent": {"B": 25.0, "Ti": 16.0, "Zr": 59.0}, "how_its_cells_were_made": "The learned potential PET-MAD-S 1.6 cooled 6 melts of about 100 atoms (starting temperature 3700 to 4100 K) at 100 to 110 K/ps, with its pressure corrected to DFT's, to 45% of their starting temperature, and then to 300 K in a few ps. VASP, in r²SCAN at one k-point, without spin, then relaxed each glass's atoms and volume at 0 K. So fast a quench leaves more disorder than a real glass has, and the composition may really crystallise or unmix.", "cell": "Number 1 of 6. One cell's values scatter about the glass's.", "atoms_in_the_cell": {"B": 24, "Ti": 16, "Zr": 58}, "structure": {"method": "A learned potential's quench, relaxed in r²SCAN by VASP.", "cubic_cell_side_angstrom": 12.072, "positions_angstrom": {"B": [[4.5, 4.59, 8.7], [11.77, 4.45, 7.49], [10.53, 3.81, 4.37], [10.58, 0.94, 6.43], [10.98, 1.41, 1.32], [8.72, 5.69, 6.0], [6.12, 9.95, 7.81], [9.29, 5.06, 4.49], [3.08, 1.83, 9.86], [8.84, 8.62, 6.98], [5.83, 10.2, 3.76], [10.88, 9.46, 11.69], [10.21, 2.09, 10.08], [1.47, 10.27, 2.7], [3.62, 1.51, 2.36], [7.96, 10.05, 7.68], [11.51, 2.96, 1.81], [6.41, 4.31, 2.38], [0.57, 6.55, 10.98], [1.61, 5.36, 10.32], [8.86, 0.94, 6.05], [4.79, 8.99, 4.45], [7.8, 7.15, 6.56], [4.99, 1.2, 6.74]], "Ti": [[6.48, 8.17, 2.98], [3.31, 6.4, 8.77], [11.64, 9.13, 3.72], [6.98, 0.06, 7.37], [11.27, 5.67, 5.47], [11.73, 1.91, 8.41], [9.39, 0.44, 8.36], [11.81, 11.39, 7.67], [0.68, 3.96, 3.53], [8.18, 5.69, 10.75], [9.53, 10.79, 5.99], [9.99, 8.31, 1.71], [7.01, 9.35, 5.67], [7.06, 10.63, 9.81], [6.7, 2.52, 5.97], [5.59, 5.82, 10.32]], "Zr": [[6.78, 5.32, 4.57], [0.87, 4.85, 0.67], [8.34, 3.34, 9.4], [10.33, 7.15, 11.2], [4.99, 7.67, 6.69], [4.12, 6.49, 4.11], [8.63, 10.04, 12.03], [2.54, 10.65, 0.37], [4.52, 10.84, 6.09], [3.41, 3.85, 2.32], [3.56, 4.05, 11.07], [11.57, 8.63, 6.46], [1.2, 6.66, 3.23], [9.75, 3.26, 0.11], [8.54, 0.65, 1.35], [1.26, 1.3, 2.26], [2.34, 8.79, 5.01], [5.33, 2.43, 8.95], [0.77, 2.24, 11.39], [6.77, 5.15, 7.65], [3.74, 8.66, 2.16], [5.83, 10.89, 0.86], [6.39, 8.13, 11.97], [5.08, 5.94, 1.31], [2.54, 0.85, 7.35], [2.23, 9.57, 7.85], [11.29, 11.05, 1.75], [2.01, 3.69, 8.48], [9.54, 3.34, 6.5], [4.47, 9.07, 9.76], [10.66, 5.47, 2.44], [6.61, 3.52, 0.07], [8.43, 10.21, 3.09], [10.46, 1.27, 3.87], [5.83, 2.03, 2.66], [3.38, 1.81, 4.7], [9.72, 6.39, 8.0], [7.3, 8.0, 8.88], [7.64, 0.99, 10.79], [3.71, 11.37, 3.11], [9.99, 9.58, 9.03], [0.53, 6.63, 8.5], [11.29, 4.43, 9.97], [8.03, 6.08, 1.73], [0.6, 8.32, 0.98], [8.45, 3.21, 3.1], [4.54, 11.79, 9.15], [2.9, 7.06, 11.57], [0.68, 9.07, 10.25], [4.29, 4.06, 6.42], [1.96, 5.71, 6.04], [9.21, 7.61, 4.62], [7.07, 0.2, 4.5], [0.42, 2.64, 5.85], [4.01, 1.23, 0.01], [10.83, 12.04, 11.03], [0.83, 11.56, 4.9], [1.63, 11.93, 9.92]]}}, "density": {"method": "The volume that VASP's r²SCAN gave after the learned potential's quench.", "known_error": "Against 31 measured amorphous metals it was 3% high on average, and its root-mean-square error in a change was 9%.", "g_per_cm3": 5.96}, "resistivity": {"method": "Calculated by the Kubo–Greenwood formula, in r²SCAN without spin, by our plane-wave PAW DFT code, at 500 eV on a shifted 3×3×3 mesh. The formula's delta function is broadened to a half-width of 0.1 eV at 1/e of its height. The conductivity is averaged over the axes. The structure is VASP's relaxed one, with no thermal motion, so the temperature enters only by the Fermi function. Spin–orbit coupling, localisation beyond the cell, and a real sample's impurities, voids and surfaces are left out.", "known_error": "It narrowly missed our bar on 93 measured amorphous metals with under 40% of Mn, Fe and Co. It was about 10% low on average, and the root-mean-square error of the logarithm was 26% (32% among films), against 53% for one constant. By a split made afterwards, the 71 that are based on transition metals give 21% against 28%, with 83% of clearly different pairs in the right order, where our bar is 85%. All ten that measure over 300 µΩ cm came out at 0.4 to 0.7 of that. Only one of the 93 held nitrogen, and none was a boride or phosphide of an early transition metal.", "at_300_k_microohm_cm": 178.0, "at_other_broadenings_microohm_cm": {"0.05 eV": 180.0, "0.2 eV": 175.0, "0.4 eV": 168.0}, "notes_on_the_results": {"cautions": ["Among the checked alloys that were calculated at 100 to 200 µΩ cm, one constant did as well as this method (22%), so a small difference from another such alloy may not be real."]}}, "density_of_states": {"method": "Our sums over the same levels, in r²SCAN without spin, by our plane-wave PAW DFT code, each broadened by exp(−x²/s²) with s = 0.15 eV, and counting both spins.", "known_error": "It wasn't checked against measurements. A measured Sommerfeld coefficient is larger than the bare one, by the electrons' coupling to vibrations and spins.", "at_the_fermi_level_per_ev_and_atom": 0.85}, "run_times": ["r²SCAN ground state and Kubo–Greenwood sums in our DFT code (98 atoms): 201 s on 16 vCPUs (AMD EPYC)."]}